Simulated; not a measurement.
{"kind": "a ferroelectric domain wall's energy and its barrier to moving", "material": "Zr₀.₇₅Hf₀.₂₅O₂ (ordered, with one Hf in each 12-atom cell)", "phase": "the polar orthorhombic phase (Pca2₁), with its long axis a, its polar and spacer layers of oxygen stacked along b, and its polar axis c. Its non-polar parent is taken as the cubic fluorite", "condition": "on its own relaxed lattice", "wall": "180° wall on (100), with the tetragonal pattern reversed and the polar layers in register", "domains": "B is A under the operation (a,b,−c) about a cation's site of the cubic fluorite. The tetragonal pattern is the oxygen columns' alternating shift along a.", "route": "As the wall moves, the threefold oxygens pass through the cations' plane, into the next tetrahedron along c.", "method": "Plane-wave PAW DFT at 0 K, with no applied field and no zero-point energy, in our DFT code, whose builds are named with the runs below. The main method is r²SCAN+rVV10, on whose forces the structures were relaxed. The periodic cell has 120 sites and two walls, and is 53 Å long. Its first two vectors are the single domain's, and its third was free. The two domains were joined at a plane and relaxed, from 1 start. The learned potential PET-MAD then relaxed 15 shaken or shifted copies of one wall, and DFT tried 2 of the other forms that it found. The step is a climbing elastic band of 7 images, on which one wall moves by 5.26 Å to its next like place, everywhere at once. PET-MAD relaxed 4 starting paths, and DFT 1 of them, with steps that the potential proposed. For those starts and steps, a rough term for long-range electric fields was added to the potential. All that was done again in r²SCAN and PBEsol, each from its own relaxed crystal. The values in LDA and HSE06 are single points on the main method's structures, stretched to each one's own lattice, which tend to agree better than separate relaxations would. Our DFT code's energies are on a 4×4×1 k-mesh through Γ, where the relaxations had it shifted, at a cutoff of 540 eV (510 in HSE06). Its search for lower electronic states was on for each of those points, which were closed shells, without spin. A real wall moves far more easily, by small nuclei and with the help of heat.", "numerical_checks": "In a few early wurtzites and PbTiO₃, VASP's wall energies and barriers on the same structures lay within 3% of these. In 19 walls a search three times as wide changed no energy by over 0.1%, and lowered no barrier by over 3.4 mJ/m² (7%). In short cells of 17 wurtzites and PbTiO₃ the RPA's wall energies lay 3 to 14% over r²SCAN's, and its barriers within 9%. In AgI, CuI and CuBr its energies were 25 to 290% higher, and its barriers up to 41%. In nine fluorites its energies lay within 3%, but for the Pbca wall's, which were about 10 mJ/m² (35 to 71%) lower, and its barriers were up to 54% higher. In longer cells GaN's values moved by under 1%, and the energy and barrier of PbTiO₃'s 90° wall by 1.5 and 11%.", "series": ["Domain walls in Zr₀.₇₅Hf₀.₂₅O₂ (ordered, with one Hf in each 12-atom cell), on its own relaxed lattice, changing the wall", "The 180° wall on (100), with the tetragonal pattern reversed and the polar layers in register, moving so that the threefold oxygens pass through the cations' plane, into the next tetrahedron along c, in crystals of the fluorite family on their own lattices, changing the crystal"], "lab_check": "No measured wall energy, barrier or binding energy was found for HfO₂ or ZrO₂, so these values are unchecked. Of the first twelve 180° walls calculated in Hf₀.₅Zr₀.₅O₂, the main method's lowest is the one that is locally Pbca, which is the one that has been imaged (PMC8814215). That is a weak test, since earlier calculations agree. A preprint's line scans find more La at two of HfO₂'s walls than in the domains (arXiv:2603.15041), and our mark, set beforehand, was that La paired with a vacancy binds by over 0.05 eV at more than half of the walls. It does so at four of the six that were calculated, one of them by only 0.07 eV, and the other two give no binding, since the vacancy hops. That too is weak, as it tests only a sign, and our rule for telling a hop was settled after those runs.", "doubts": ["Some of these results are doubtful; see the notes after them."], "wall_energy_mJ_per_m2": {"r²SCAN+rVV10": 233.8, "r²SCAN": 264.7, "PBEsol": 233.5, "LDA": 231.5, "HSE06": 287.9}, "barrier_to_one_step_mJ_per_m2": {"r²SCAN+rVV10": 52.7, "r²SCAN": 43.9, "PBEsol": 50.7, "LDA": 60.0, "HSE06": 48.0}, "agreement": "The methods agree on the sign of the wall's energy, and span 20% of the largest value. The methods agree on the sign of the barrier, and span 27% of the largest value.", "frame": "The wall lies in the xy plane, with the domain A above it and B below, and a step moves it upwards, so that B grows. From the non-polar parent, A's cations are shifted against its anions towards +x, and B's towards −x, and at a 90° wall both towards +z as well. A row is a line of atoms along x.", "in_r²SCAN+rVV10": {"single_domain": {"lattice_Å": {"a": 5.261, "b": 5.05, "c": 5.073}, "change_of_polarisation_as_the_wall_passes_by_Berry_phases_µC_per_cm2": 133.5}, "expansion_across_the_wall_pm": -6, "offset_of_A's_cation_lattice_from_B's_along_x_and_y_pm": [-18, -1], "rows_across_the_wall": {"columns": "element, height above the wall (Å), shift along x (Å) from the middle of its four cations in the cubic parent", "rows": ["O -7.9 0.573", "O -7.9 0.001", "O -5.2 0.601", "O -5.2 0.004", "O -2.6 0.655", "O -2.6 -0.020", "O 0.0 -1.252", "O 0.0 0.004", "O 2.7 -0.648", "O 2.7 0.016", "O 5.3 -0.600", "O 5.3 -0.004", "O 7.9 -0.572", "O 7.9 -0.001"]}, "bonds_and_charges": {"about": "An ion's neighbours are the counter-ions within 1.27 times the mean of its three shortest bonds.", "in_a_domain": {"Zr": {"ions_by_number_of_neighbours": {"7": 3}, "shortest_mean_longest_bond_Å": [2.033, 2.16, 2.256], "least_and_most_Bader_charge": [2.69, 2.69]}, "O": {"least_and_most_Bader_charge": [-1.36, -1.34]}, "Hf": {"ions_by_number_of_neighbours": {"7": 1}, "shortest_mean_longest_bond_Å": [2.032, 2.144, 2.23], "least_and_most_Bader_charge": [2.73, 2.73]}}, "within_2.9_Å_of_the_wall": {"O": {"least_and_most_Bader_charge": [-1.36, -1.32]}, "Zr": {"ions_by_number_of_neighbours": {"7": 3}, "shortest_mean_longest_bond_Å": [2.023, 2.175, 2.369], "least_and_most_Bader_charge": [2.68, 2.68]}, "Hf": {"ions_by_number_of_neighbours": {"7": 1}, "shortest_mean_longest_bond_Å": [2.021, 2.147, 2.206], "least_and_most_Bader_charge": [2.72, 2.72]}}, "the_same_at_the_top_of_the_step": {"O": {"least_and_most_Bader_charge": [-1.36, -1.32]}, "Hf": {"ions_by_number_of_neighbours": {"6": 1}, "shortest_mean_longest_bond_Å": [2.024, 2.125, 2.248], "least_and_most_Bader_charge": [2.72, 2.72]}, "Zr": {"ions_by_number_of_neighbours": {"7": 3}, "shortest_mean_longest_bond_Å": [2.002, 2.168, 2.357], "least_and_most_Bader_charge": [2.68, 2.69]}}}, "step": {"wall's_area_in_the_cell_Å2": 25.6, "images'_energies_meV": [0, 46, 62, 84, 26, 39, 31, 31, 0], "share_of_the_step's_dipole_by_formal_charges": [0.0, 0.13, 0.26, 0.36, 0.49, 0.61, 0.74, 0.88, 1.0], "furthest_move": "O, by 1.03 Å", "field_that_would_tilt_every_image_below_the_start_to_first_order_MV_per_cm": 3.1}}, "in_r²SCAN": {"lattice_Å": {"a": 5.276, "b": 5.061, "c": 5.087}, "change_of_polarisation_as_the_wall_passes_by_Berry_phases_µC_per_cm2": 136.4}, "in_PBEsol": {"lattice_Å": {"a": 5.249, "b": 5.042, "c": 5.063}, "change_of_polarisation_as_the_wall_passes_by_Berry_phases_µC_per_cm2": 133.2}, "band_edges": {"about": "On the k-mesh, with the potentials lined up in the middles of the domains.", "r²SCAN+rVV10": {"gap_of_a_single_domain_eV": 4.481, "gap_of_the_cell_with_walls_eV": 4.263, "shifts_of_its_valence_and_conduction_edges_eV": [0.14, -0.07]}, "HSE06": {"gap_of_a_single_domain_eV": 5.6, "gap_of_the_cell_with_walls_eV": 5.386, "shifts_of_its_valence_and_conduction_edges_eV": [0.14, -0.08]}}, "structure_in_r²SCAN+rVV10": {"about": "The atoms within 5.5 Å of the plane where the domains were joined, in Å.", "cell": [[5.073, 0.0, 0.0], [0.0, 5.05, 0.0], [0.014, -0.011, 52.496]], "atoms": ["Hf 0.111 -0.101 -5.072", "Zr 2.637 2.613 -5.406", "O 1.350 3.562 -3.888", "O 3.894 3.617 -4.011", "O -0.458 0.846 -3.240", "O 1.978 0.865 -4.587", "Zr 0.120 2.629 -2.465", "Zr 2.626 -0.076 -2.789", "O 1.269 4.206 -1.314", "O 3.814 3.884 -1.312", "O 0.272 1.760 -0.589", "O 2.299 1.787 -2.072", "Hf -0.089 -0.086 0.152", "Zr 2.420 2.629 -0.173", "O 1.184 3.563 1.238", "O 3.727 3.613 1.362", "O 0.553 0.864 1.923", "O 3.029 0.845 0.576", "Zr -0.085 2.610 2.769", "Zr 2.439 -0.094 2.437", "O 1.171 3.993 3.848", "O 3.715 3.989 4.006", "O 0.589 1.614 4.538", "O 3.104 1.647 3.251", "Hf -0.086 -0.099 5.399", "Zr 2.448 2.607 5.065"]}, "notes_on_the_results": {"doubts": ["The functionals' separate relaxations may have ended in unlike forms of the wall, so part of their spread may come from the search.", "In r²SCAN: The band passes a form that lies at least 8 meV below both its ends (11% of its height), which the values leave out."]}, "run_times": ["r²SCAN+rVV10 relaxation of the unit cell in our DFT code, with starts or steps proposed by the learned potential PET-MAD, and its Berry phases (12 atoms): 59 s on 8 vCPUs (AMD EPYC).", "r²SCAN+rVV10 relaxations and elastic bands of a clean wall in our DFT code, with starts or steps proposed by the learned potential PET-MAD and a rough term for long-range fields (120 atoms): 5,722 s on 16 vCPUs (Intel Xeon).", "r²SCAN+rVV10 single points in our DFT code, with a search for lower electronic states (120 atoms): 1,043 s on 16 vCPUs (Intel Xeon).", "LDA relaxation of the unit cell in our DFT code, with starts or steps proposed by the learned potential PET-MAD, and its Berry phases (12 atoms): 176 s on 8 vCPUs (Intel Xeon).", "LDA single points in our DFT code, with a search for lower electronic states (120 atoms): 240 s on 16 vCPUs (Intel Xeon).", "HSE06 relaxation of the unit cell in our DFT code, with starts or steps proposed by the learned potential PET-MAD (12 atoms): 83 s on 8 vCPUs (Intel Xeon).", "HSE06 single points in our DFT code, with a search for lower electronic states (120 atoms): 2,333 s on 32 vCPUs (AMD EPYC).", "r²SCAN relaxation of the unit cell in our DFT code, with starts or steps proposed by the learned potential PET-MAD, and its Berry phases (12 atoms): 52 s on 8 vCPUs (AMD EPYC).", "r²SCAN relaxations and elastic bands of a clean wall in our DFT code, with starts or steps proposed by the learned potential PET-MAD and a rough term for long-range fields (120 atoms): 2,035 s on 16 vCPUs (Intel Xeon).", "r²SCAN single points in our DFT code, with a search for lower electronic states (120 atoms): 613 s on 16 vCPUs (AMD EPYC).", "PBEsol relaxation of the unit cell in our DFT code, with starts or steps proposed by the learned potential PET-MAD, and its Berry phases (12 atoms): 159 s on 8 vCPUs (Intel Xeon).", "PBEsol relaxations and elastic bands of a clean wall in our DFT code, with starts or steps proposed by the learned potential PET-MAD and a rough term for long-range fields (120 atoms): 5,595 s on 16 vCPUs (Intel Xeon).", "PBEsol single points in our DFT code, with a search for lower electronic states (120 atoms): 279 s on 16 vCPUs (AMD EPYC)."]}